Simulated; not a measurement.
{"formula": "Sc2GaN", "space_group": "R-3m", "property": "relaxed structure and formation energy", "method": {"name": "r²SCAN", "program": "dft", "known_error": "On compounds other than oxides and halides in our tests, it missed measured formation enthalpies by 0.06 eV per atom and volumes by 1.6% on average. Its competing phases and elements may have used any of our builds. Put on one zero, their energies agreed within 0.13 meV per atom in nine of ten, but about one magnetic run in fifty ended in another state."}, "notes": ["A learned potential took the relaxation's first steps, and DFT finished it. No distortion of lower symmetry was looked for, except any that an order of spins or orbitals brings, so the crystal may be unstable against one.", "The hull is built from a list of measured and predicted phases of these elements, in the same method. Most of those were relaxed by a learned potential and then loosely by DFT, which in a few left the potential's cell as it was.", "In our tests the cohesive energies of 22 transition metals missed by 0.4 eV per atom on average, and a compound carries its elements' errors in proportion.", "The states at the Fermi level are averaged over about 0.1 eV.", "The formation energy is relative to hcp Sc (ferromagnetic in r²SCAN, unlike the real metal; the moments lower that metal by about 40 meV per Sc atom), α-Ga and N₂ molecules.", "Our list of phases has no other structure of this formula, so none was compared."], "structure": {"cell": {"a": 3.225, "c": 20.847}, "sites": [["Sc", "6c", 0, 0, 0.2258], ["Ga", "3a", 0, 0, 0], ["N", "3b", 0, 0, 0.5]], "relaxed_in": "r²SCAN", "before_relaxation": {"source": "a guess, made by putting other elements into a known structure and scaling its cell", "space_group": "R-3m", "cell": {"a": 3.339, "c": 20.792}, "sites": [["Sc", "6c", 0, 0, 0.2314], ["Ga", "3a", 0, 0, 0], ["N", "3b", 0, 0, 0.5]]}}, "values": {"formation_energy_eV_per_atom": -1.346, "energy_above_hull_meV_per_atom": 86, "cohesive_energy_eV_per_atom": 5.27, "band_gap_eV": 0.0, "states_at_fermi_level_per_eV_per_atom": 0.46, "unenhanced_sommerfeld_coefficient_mJ_per_K2_per_mol_of_atoms": 1.09, "density_g_per_cm3": 4.61, "volume_Å3_per_atom": 15.65, "magnetic_order": "none", "dimensions_of_bonding": 3, "is_polar": false, "nearest_neighbours_Å": {"Sc–N": 2.23, "Sc–Ga": 2.91}, "neighbours": {"Sc": "3 N at 2.23 Å, 3 Ga at 2.91 Å and 9 Sc (3 at 3.09 and 6 at 3.23 Å)", "Ga": "6 Sc at 2.91 Å and 6 Ga at 3.23 Å [cuboctahedron]", "N": "6 Sc at 2.23 Å [NSc₆ octahedron]"}, "lowest_mixture_of_other_formulas": [{"formula": "ScGa", "space_group": "Cmcm", "share_of_atoms": 0.5, "formation_energy_eV_per_atom": -0.683, "structure_is_from": "the Materials Project"}, {"formula": "ScN", "space_group": "Fm-3m", "share_of_atoms": 0.5, "formation_energy_eV_per_atom": -2.18, "structure_is_from": "the Materials Project"}], "energy_above_that_mixture_meV_per_atom": 86}, "notes_on_the_results": {"notes": ["Through its 3 N, Sc shares edges with 3 Sc, and corners with 9 Sc (Sc–N–Sc 92 to 180°). That count leaves out Ga.", "No lower state came from starting with parallel spins."]}, "run_times": {"relaxation_and_ground_state": ["The learned potential PET-MAD, first guess at the structure, which DFT may not use (4 atoms): 9 s on 4 vCPUs (AMD EPYC).", "r²SCAN single point, 4 runs (4 atoms): from 6 s (196 k-points, spin-polarised) to 7 s (578 k-points, spin-polarised, light settings) on 4 vCPUs, summing to 25 s.", "r²SCAN relaxation (4 atoms, 722 k-points, 5 steps): 9 s on 4 vCPUs (AMD EPYC).", "r²SCAN relaxation (4 atoms, 4,096 k-points, 4 steps): 11 s on 16 vCPUs (AMD EPYC).", "r²SCAN single point with band energies (4 atoms, 722 k-points, bands at 319 k-points): 10 s on 4 vCPUs (Intel Xeon).", "Together these used 6.5 vCPU-minutes."]}}